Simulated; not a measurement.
{"formula": "YbS", "space_group": "Fm-3m", "property": "the optical frequencies, with the atoms that move in each", "method": {"name": "lattice dynamics at Γ, starting from the crystal as relaxed in r²SCAN0", "program": "our DFT code", "run_in": "r²SCAN0", "as_run": ["Our DFT code calculated the vibrations at Γ by perturbation theory in r²SCAN0, for the relaxed crystal."], "in_general": "The harmonic frequencies at the zone centre of the primitive cell are calculated in the ground state's own method and magnetic order, for a metal or an insulator. They leave out the longitudinal shift, anharmonicity and the rest of the zone, so they can't show that a crystal is stable. Against 15 or more crystals' measurements, r²SCAN's and HSE06's highest frequency was typically 2 or 3% off, more if soft. Our DFT code gives the force constants, or VASP the forces on displaced atoms, from which our own scripts take them. The scripts impose the crystal's symmetry and the acoustic sum rule, and find the modes."}, "notes": ["Our DFT code calculated the vibrations at Γ by perturbation theory in r²SCAN0, for the relaxed crystal."], "structure": {"cell": {"a": 5.692}, "sites": [["Yb", "4a", 0, 0, 0], ["S", "4b", 0.5, 0.5, 0.5]], "relaxed_in": "r²SCAN0", "starting_structure": "a measured one from the Crystallography Open Database"}, "values": {"lowest_optical_vibration_at_Γ_in_cm⁻¹": 193, "highest_vibration_at_Γ_without_the_longitudinal_shift_in_cm⁻¹": 193}, "notes_on_the_results": {"notes": ["Optical vibrations at Γ in cm⁻¹: 193 (×3). Its kinetic energy is 84% S and 16% Yb.", "Each element's frequency in cm⁻¹, if one of its atoms moved in every primitive cell, all in step, with the other atoms held, as a root mean square over sites and directions: Yb 76 and S 177. The root mean square of all the frequencies at Γ, with the three acoustic ones as zero, is 136 cm⁻¹."]}, "run_times": {"this_calculation": ["Our DFT code, r²SCAN0 DFPT Γ-point phonons with their ground state (2 atoms, 9×9×9 k-mesh): 3.7 min on 16 vCPUs (Intel Xeon)."]}}